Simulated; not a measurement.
{"formula": "Sm3Ni6Ga2", "space_group": "Im-3m", "property": "Bader charges", "method": {"name": "r²SCAN, with Bader's analysis of the density", "program": "our DFT code", "known_error": "In our tests on ten compounds of lanthanides with 4f in the core, our DFT code's charge on the lanthanide was 0.03 to 0.08 e higher than VASP's, and no other element's differed by more."}, "notes": ["A Bader charge is not an oxidation state: in a salt it's usually smaller, and in an alloy it also counts how the atoms share the space.", "Our own script averages the atoms' charges, and gives any maximum of the density on a bond between two like atoms of a non-metal or metalloid to those atoms.", "Electrons between the atoms, as in an electride, count as an atom's unless the density has a maximum there.", "The remaining notes are on the crystal's structure and ground state.", "Sm is calculated as trivalent, with its 4f electrons held in the core, so their moment and levels are left out. Its PAW file is pslibrary's, regenerated with an added f projector that was set by agreement with VASP."], "structure": {"cell": {"a": 8.925}, "sites": [["Sm", "12e", 0.2919, 0, 0], ["Ni", "24h", 0, 0.3352, 0.3352], ["Ga", "8c", 0.25, 0.25, 0.25]], "relaxed_in": "r²SCAN", "starting_structure": "a measured one from the Crystallography Open Database"}, "values": {"mean_charges_e": {"Sm": 1.22, "Ni": -0.5, "Ga": -0.3}, "mean_basin_volumes_Å3": {"Sm": 19.6, "Ni": 14.1, "Ga": 16.8}, "electrons_outside_the_atoms_per_formula_unit": 0.05}, "ground_state": {"method": "r²SCAN", "program": "our DFT code", "energy_above_hull_meV_per_atom": 1, "magnetic_order_without_4f_moments": "none"}, "notes_on_the_results": {"notes": ["The density has maxima away from the nuclei, whose 0.05 electrons per formula unit belong to no atom."]}, "run_times": {"this_property": ["Our DFT code, r²SCAN single point with Bader charges (22 atoms, 7×7×7 k-mesh): 77 s on 4 vCPUs (AMD EPYC)."]}}